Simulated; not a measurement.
{"material": "amorphous Ga₁O₁.₀₉N₀.₂₇ on GaN", "family": "amorphous insulators on GaN and silicon carbide", "design": {"channel": "GaN", "host": "Ga", "guest": null, "share": 0.3, "nitrogen": 0.2}, "what": "one cell of amorphous Ga₁O₁.₀₉N₀.₂₇", "formula": "Ga55N15O60", "method": "Quenched from the melt with the learned potential PET-MAD, which also gave the vibrations, and relaxed with its cell in r²SCAN (our DFT code). The gap with vibrations is from one snapshot, so its difference from the gap at rest is noisy. A gap is at Γ. It passes over one filled level for every 20 anions, and up to as many empty ones that are spread over fewer than ten atoms. The optical permittivity is from r²SCAN in VASP.", "check_against_measurements": {"summary": "Barriers for holes were compared with 18 photoemission values from three groups, mostly of simple oxides on GaN. A change of insulator within one group's values was 0.63 eV off, against 1.03 eV for predicting no change, but among the metal oxides alone it was hardly better than predicting no change. Barriers for electrons failed the same check (1.6 eV off, no better than no change), and oxynitrides, the interface's own dipole and the other properties are unchecked.", "properties": {"barrier for holes": {"bar": "missed, with an error in a change of 0.63 eV, where 0.5 was allowed and predicting no change gives 1.03", "least_change_taken_as_resolved": "0.65 eV"}}, "failed": {"barrier for electrons": "an error in a change of 1.63 eV, against a bar of 0.50 and 1.60 for predicting no change"}}, "known_limit": "Against 12 measured cases on GaN and SiC, ten of this method's conduction edges were within about 0.8 eV, as often high as low. MgO's was about 3 eV too low, and that of an oxide of Al and Ti 1.5 eV too high. So a change in the barrier for electrons between insulators was no better than predicting none.", "caveats": ["By our own rule, a cell is partly crystallised if its cations' strongest Bragg peak is over half a perfect crystal's. Glassy ones have 0.15 to 0.4 of it, and some lie between.", "The hybrid's gaps of these glasses can miss those of real films by about 2 eV either way. Silica's is 9.9 eV against a measured 8.9 (Afanas'ev and Stesmans, 2000), and MgO's barriers on GaN are 2.3 eV for holes and 0.1 for electrons, against a measured 1.2 and 2.8 (Supardan and colleagues, 2019)."], "quench_ps": 14.7, "partly_crystallised": false, "density_g_cm3": 5.089, "optical_permittivity_zz": 3.779, "gap_ev": {"r2scan": 2.196, "hse06": 3.17, "dielectric_dependent_pbe0": 4.024, "dielectric_dependent_pbe0_with_vibrations": 3.843}, "cations": {"Ga": {"anions_around": 4.2, "median_bond_angstrom": 1.9}}, "largest_force_left_ev_angstrom": 0.056, "structure_from_learned_potential": {"lattice_angstrom": [[11.767, 0.0, 0.0], [0.0, 11.767, 0.0], [0.0, 0.0, 11.767]], "sites_fractional": [["O", 0.7558, 0.8503, 0.4477], ["Ga", 0.5591, 0.1323, 0.9119], ["Ga", 0.4359, 0.9894, 0.0448], ["Ga", 0.0017, 0.2318, 0.8444], ["N", 0.6623, 0.0642, 0.8071], ["O", 0.8235, 0.4603, 0.852], ["O", 0.387, 0.1786, 0.2535], ["O", 0.1758, 0.1561, 0.2662], ["Ga", 0.3343, 0.1037, 0.77], ["O", 0.2895, 0.3107, 0.456], ["Ga", 0.5613, 0.0085, 0.6879], ["O", 0.9235, 0.5544, 0.1899], ["O", 0.908, 0.7735, 0.585], ["Ga", 0.4033, 0.2037, 0.5199], ["N", 0.8887, 0.0266, 0.6526], ["N", 0.6171, 0.4557, 0.7559], ["O", 0.0313, 0.4482, 0.4144], ["Ga", 0.657, 0.2999, 0.4998], ["Ga", 0.7511, 0.4857, 0.396], ["O", 0.2514, 0.2246, 0.7356], ["O", 0.5221, 0.8578, 0.7247], ["O", 0.549, 0.1915, 0.4491], ["Ga", 0.9745, 0.9807, 0.7865], ["O", 0.5685, 0.4486, 0.008], ["O", 0.3565, 0.561, 0.0535], ["Ga", 0.2641, 0.2399, 0.1506], ["N", 0.0322, 0.2015, 0.4891], ["O", 0.9412, 0.95, 0.4068], ["Ga", 0.0193, 0.7298, 0.6861], ["Ga", 0.9679, 0.2478, 0.1348], ["Ga", 0.1871, 0.8776, 0.6657], ["Ga", 0.4019, 0.8529, 0.8267], ["O", 0.4138, 0.5859, 0.5947], ["O", 0.7112, 0.8559, 0.0009], ["Ga", 0.7917, 0.4651, 0.1448], ["O", 0.7575, 0.577, 0.0355], ["Ga", 0.8319, 0.5973, 0.6002], ["Ga", 0.7465, 0.2502, 0.2656], ["N", 0.6722, 0.6604, 0.6227], ["Ga", 0.1626, 0.8389, 0.428], ["O", 0.4247, 0.0376, 0.8809], ["O", 0.8873, 0.9832, 0.9206], ["Ga", 0.5145, 0.4168, 0.16], ["Ga", 0.3568, 0.0406, 0.3137], ["Ga", 0.612, 0.0474, 0.4199], ["O", 0.5987, 0.2975, 0.2263], ["O", 0.0064, 0.191, 0.9955], ["Ga", 0.0596, 0.4807, 0.1414], ["O", 0.0581, 0.7183, 0.4022], ["Ga", 0.0874, 0.0332, 0.2233], ["O", 0.9426, 0.6031, 0.7247], ["O", 0.011, 0.5315, 0.9946], ["O", 0.2158, 0.754, 0.0176], ["Ga", 0.5685, 0.5349, 0.6238], ["O", 0.3512, 0.7004, 0.8096], ["Ga", 0.0993, 0.761, 0.9143], ["Ga", 0.7389, 0.9432, 0.8816], ["Ga", 0.2294, 0.8508, 0.148], ["Ga", 0.6375, 0.7479, 0.7496], ["Ga", 0.9357, 0.9088, 0.0561], ["O", 0.1685, 0.7197, 0.6266], ["Ga", 0.4586, 0.8299, 0.2655], ["O", 0.4458, 0.1095, 0.6539], ["O", 0.4381, 0.3429, 0.6048], ["O", 0.2567, 0.1462, 0.0229], ["O", 0.1582, 0.9093, 0.2897], ["O", 0.8653, 0.2429, 0.7769], ["O", 0.1489, 0.62, 0.8425], ["O", 0.3227, 0.4556, 0.8607], ["Ga", 0.6705, 0.5187, 0.9019], ["Ga", 0.7959, 0.9021, 0.5986], ["O", 0.7576, 0.85, 0.749], ["N", 0.5243, 0.7178, 0.3901], ["O", 0.4557, 0.8431, 0.9738], ["O", 0.6094, 0.6706, 0.8839], ["Ga", 0.1247, 0.0819, 0.9807], ["O", 0.7281, 0.0935, 0.319], ["O", 0.07, 0.3709, 0.8166], ["O", 0.3059, 0.8169, 0.4826], ["O", 0.5572, 0.7405, 0.1637], ["N", 0.7891, 0.3267, 0.4036], ["N", 0.066, 0.8496, 0.7829], ["N", 0.3973, 0.3226, 0.0959], ["O", 0.1632, 0.5596, 0.2268], ["O", 0.8643, 0.8834, 0.1897], ["Ga", 0.9803, 0.4999, 0.842], ["O", 0.2993, 0.0938, 0.4544], ["Ga", 0.9038, 0.7687, 0.4216], ["N", 0.3616, 0.941, 0.1778], ["Ga", 0.942, 0.3371, 0.4767], ["Ga", 0.5902, 0.765, 0.0124], ["O", 0.6597, 0.0018, 0.5658], ["O", 0.4863, 0.2629, 0.8576], ["Ga", 0.6658, 0.7215, 0.4699], ["O", 0.1138, 0.9423, 0.5448], ["O", 0.2949, 0.9438, 0.7494], ["O", 0.0821, 0.0926, 0.8221], ["O", 0.6805, 0.5143, 0.2509], ["O", 0.2214, 0.4748, 0.6539], ["Ga", 0.2244, 0.3692, 0.7727], ["Ga", 0.3224, 0.4435, 0.5341], ["Ga", 0.7732, 0.1356, 0.7048], ["O", 0.4486, 0.5206, 0.2566], ["Ga", 0.2859, 0.6185, 0.9344], ["O", 0.6158, 0.4577, 0.4887], ["Ga", 0.543, 0.3154, 0.7214], ["Ga", 0.3156, 0.5906, 0.1981], ["Ga", 0.9917, 0.052, 0.5237], ["N", 0.6803, 0.256, 0.6509], ["N", 0.5623, 0.0866, 0.0622], ["N", 0.8273, 0.3141, 0.1449], ["Ga", 0.5682, 0.6229, 0.2676], ["Ga", 0.8508, 0.0005, 0.2872], ["O", 0.95, 0.1121, 0.2226], ["N", 0.0939, 0.9569, 0.077], ["Ga", 0.4266, 0.3845, 0.9532], ["N", 0.8063, 0.6289, 0.4361], ["Ga", 0.118, 0.5683, 0.383], ["Ga", 0.38, 0.6825, 0.4627], ["Ga", 0.9014, 0.6351, 0.052], ["O", 0.2717, 0.5636, 0.4327], ["Ga", 0.775, 0.3768, 0.7237], ["Ga", 0.5007, 0.1981, 0.1511], ["O", 0.3186, 0.737, 0.2501], ["O", 0.1041, 0.3333, 0.1501], ["Ga", 0.2638, 0.619, 0.7035], ["Ga", 0.1774, 0.2034, 0.4233], ["O", 0.4975, 0.9655, 0.3545], ["O", 0.8576, 0.4354, 0.5983], ["O", 0.9602, 0.7624, 0.9928]]}, "structure_after_r2scan": {"lattice_angstrom": [[11.488, 0.435, -0.128], [0.435, 11.933, 0.087], [-0.128, 0.087, 11.932]], "sites_fractional": [["O", 0.759, 0.8347, 0.4243], ["Ga", 0.5503, 0.1217, 0.907], ["Ga", 0.4114, 0.0037, 0.0436], ["Ga", 0.0105, 0.2377, 0.8502], ["N", 0.6613, 0.0576, 0.8046], ["O", 0.8262, 0.4734, 0.8485], ["O", 0.3953, 0.1793, 0.2491], ["O", 0.1856, 0.1422, 0.2691], ["Ga", 0.3257, 0.0973, 0.7534], ["O", 0.2858, 0.3068, 0.451], ["Ga", 0.5701, 0.0014, 0.6823], ["O", 0.9247, 0.5589, 0.1939], ["O", 0.9168, 0.7866, 0.5725], ["Ga", 0.4069, 0.2007, 0.52], ["N", 0.8915, 0.0345, 0.6608], ["N", 0.615, 0.4573, 0.7595], ["O", 0.0341, 0.4497, 0.4209], ["Ga", 0.6585, 0.2982, 0.5053], ["Ga", 0.7436, 0.48, 0.4033], ["O", 0.242, 0.2274, 0.7292], ["O", 0.5264, 0.8588, 0.7265], ["O", 0.553, 0.1954, 0.4515], ["Ga", 0.9753, 0.9861, 0.7942], ["O", 0.5653, 0.4502, 0.0023], ["O", 0.3383, 0.5464, 0.0469], ["Ga", 0.2699, 0.2402, 0.1481], ["N", 0.0423, 0.2076, 0.4983], ["O", 0.8996, 0.9933, 0.4392], ["Ga", 0.0119, 0.7339, 0.69], ["Ga", 0.9744, 0.2492, 0.1389], ["Ga", 0.1803, 0.8718, 0.6676], ["Ga", 0.4021, 0.8483, 0.8235], ["O", 0.4166, 0.5978, 0.596], ["O", 0.7161, 0.851, 0.0005], ["Ga", 0.7957, 0.473, 0.1517], ["O", 0.7517, 0.5807, 0.0395], ["Ga", 0.8306, 0.5808, 0.6075], ["Ga", 0.7503, 0.2581, 0.2699], ["N", 0.6738, 0.6604, 0.6241], ["Ga", 0.1513, 0.8351, 0.4306], ["O", 0.4137, 0.0439, 0.8744], ["O", 0.8878, 0.9855, 0.9264], ["Ga", 0.5062, 0.4158, 0.1484], ["Ga", 0.3553, 0.0457, 0.3076], ["Ga", 0.6129, 0.0519, 0.4111], ["O", 0.5988, 0.2996, 0.2189], ["O", 0.0206, 0.1987, 0.0016], ["Ga", 0.0633, 0.4774, 0.1429], ["O", 0.0559, 0.7115, 0.3969], ["Ga", 0.0915, 0.0319, 0.2234], ["O", 0.9433, 0.6056, 0.7182], ["O", 0.0036, 0.5248, 0.0016], ["O", 0.2154, 0.7527, 0.0166], ["Ga", 0.5722, 0.5417, 0.6284], ["O", 0.3414, 0.7001, 0.8082], ["Ga", 0.091, 0.763, 0.9181], ["Ga", 0.7454, 0.9322, 0.8787], ["Ga", 0.2279, 0.8475, 0.1485], ["Ga", 0.6544, 0.7506, 0.7499], ["Ga", 0.9354, 0.9116, 0.0635], ["O", 0.1653, 0.7195, 0.6292], ["Ga", 0.463, 0.8333, 0.2643], ["O", 0.4455, 0.1045, 0.6487], ["O", 0.434, 0.3406, 0.6037], ["O", 0.2686, 0.1246, 0.0379], ["O", 0.1401, 0.9002, 0.2926], ["O", 0.8623, 0.2422, 0.7969], ["O", 0.127, 0.6196, 0.8521], ["O", 0.3227, 0.4581, 0.8482], ["Ga", 0.6678, 0.5237, 0.9031], ["Ga", 0.8183, 0.9217, 0.5629], ["O", 0.774, 0.8426, 0.7537], ["N", 0.5232, 0.7135, 0.3836], ["O", 0.4461, 0.8506, 0.9719], ["O", 0.6099, 0.6778, 0.8813], ["Ga", 0.131, 0.0753, 0.986], ["O", 0.7177, 0.104, 0.3061], ["O", 0.0722, 0.374, 0.8187], ["O", 0.3001, 0.8072, 0.4794], ["O", 0.5596, 0.7422, 0.16], ["N", 0.7904, 0.3232, 0.4107], ["N", 0.0628, 0.8487, 0.7845], ["N", 0.3975, 0.3182, 0.0855], ["O", 0.165, 0.5514, 0.2284], ["O", 0.8733, 0.896, 0.1993], ["Ga", 0.9876, 0.5112, 0.8456], ["O", 0.31, 0.0919, 0.4531], ["Ga", 0.8977, 0.7342, 0.4229], ["N", 0.3558, 0.9402, 0.1816], ["Ga", 0.9471, 0.3422, 0.4845], ["Ga", 0.5901, 0.772, 0.0104], ["O", 0.6625, 0.9925, 0.5546], ["O", 0.4914, 0.2647, 0.8543], ["Ga", 0.6651, 0.7214, 0.4703], ["O", 0.1093, 0.943, 0.5437], ["O", 0.2915, 0.9414, 0.7401], ["O", 0.0871, 0.0907, 0.8313], ["O", 0.6855, 0.5155, 0.2581], ["O", 0.2216, 0.4815, 0.648], ["Ga", 0.2245, 0.3731, 0.7632], ["Ga", 0.3149, 0.4337, 0.5284], ["Ga", 0.7729, 0.1372, 0.7199], ["O", 0.4496, 0.5232, 0.2446], ["Ga", 0.277, 0.6151, 0.9252], ["O", 0.6121, 0.4584, 0.4967], ["Ga", 0.5432, 0.322, 0.7228], ["Ga", 0.309, 0.5947, 0.186], ["Ga", 0.9937, 0.0697, 0.538], ["N", 0.683, 0.2597, 0.6559], ["N", 0.5531, 0.0772, 0.0567], ["N", 0.832, 0.3224, 0.1537], ["Ga", 0.5644, 0.6226, 0.2597], ["Ga", 0.8515, 0.0114, 0.2918], ["O", 0.9517, 0.1182, 0.229], ["N", 0.0954, 0.9568, 0.0805], ["Ga", 0.4278, 0.3822, 0.946], ["N", 0.8068, 0.6113, 0.4482], ["Ga", 0.1198, 0.5615, 0.3796], ["Ga", 0.3807, 0.6764, 0.4533], ["Ga", 0.8955, 0.6392, 0.055], ["O", 0.278, 0.5569, 0.4305], ["Ga", 0.7772, 0.3754, 0.7331], ["Ga", 0.5115, 0.1943, 0.1473], ["O", 0.3158, 0.7341, 0.2421], ["O", 0.1142, 0.3284, 0.1571], ["Ga", 0.2827, 0.6191, 0.6873], ["Ga", 0.1806, 0.1981, 0.4218], ["O", 0.505, 0.9663, 0.3491], ["O", 0.8645, 0.4234, 0.6094], ["O", 0.9582, 0.7641, 0.006]]}, "run_times": ["r²SCAN and HSE06 on the channel's crystal in our DFT code (4 atoms): 11 s on 16 vCPUs (Intel Xeon).", "melt, quench and vibrations of the glass with PET-MAD, 6 runs (130 atoms): 6,587 to 6,992 s each on 4 vCPUs (AMD EPYC).", "r²SCAN relaxation of the glass in our DFT code, 6 runs (130 atoms): 190 to 612 s each on 16 vCPUs (AMD EPYC, Intel Xeon).", "levels of the glass in our DFT code, once with HSE06 and twice with dielectric-dependent PBE0, 6 runs (130 atoms): 542 to 1,882 s each on 16 vCPUs (AMD EPYC, Intel Xeon).", "melt and quench of the insulator on the channel with PET-MAD, 10 runs (311 atoms): 1,259 to 1,841 s each on 16 vCPUs (AMD EPYC).", "r²SCAN relaxation of the stack in our DFT code, 10 runs (401 atoms): 357 to 1,162 s each on 16 vCPUs (Intel Xeon)."]}